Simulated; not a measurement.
{"material": "amorphous SiO₂/largely crystalline HfO₂ with an oxide layer of 75% Ga and 25% Mo", "family": "dipole layers between amorphous silica and largely crystalline hafnia", "design": {"dopant": "Mo", "codopant": "Ga", "share": 75}, "added_cations_1e14_per_cm2": {"Ga": 5.44, "Mo": 1.81}, "method": "Learned potentials made this structure. NEP89 quenched the two films, and PET-MAD relaxed them, and then, with every mass set to 25 u, melted the middle of the stack at 5000 K, held it at 3200 K for 4.5 ps, cooled it to 1400 K in 9 ps and then to 100 K, and relaxed it. r²SCAN at 500 eV (PAW, Γ point, dipole correction) then relaxed it for up to 12 steps, towards 0.12 eV/Å. Atoms tagged 0 stayed where the potentials put them, and those tagged 2 moved as one body. The undoped stacks' and crystalline oxides' values were calculated beforehand in the DFT code, with the same PAW files. A threshold shift is the vacuum step of a blank, which is the same stack with a layer of HfO₂, less this stack's.", "check_against_measurements": "This method missed its check: for six elements, differences between mean shifts were 0.32 V off, where 0.25 was allowed and predicting no change gives 0.44. That supports a large change's direction, and not its size. The other quantities are unchecked. No measured shift was compared for Ga. No measured shift was compared for Mo.", "limits": "There is no silicon channel, gate metal or fixed charge, and the layer was put at the interface by hand. The potentials have no explicit long-range electrostatics. PET-MAD's energies favour large dipoles more than r²SCAN's do, so it probably exaggerates differences between layers. The slab's free faces can set its gap. The melt's height is fixed by an assumed volume for each oxide, which the added thickness mostly repeats.", "note": "This is one small glass. Its step scatters from glass to glass by 0.6 to 1.2 V, depending on the layer, so only the mean of many is a prediction. A state's shares are as the DFT code divides it among the atoms, and another division would give other shares.", "zero_of_the_shifts": "The blank only adds HfO₂ to HfO₂, which should shift nothing, yet its vacuum step lies 0.26 ± 0.05 V from that of the stack with no layer, for an unknown cause. So the zero of these shifts is unsure by about that much, and those from the blank were mostly more negative than the measured ones.", "threshold_shift_of_all_cells_V": {"mean": 0.204, "standard_error": 0.068, "cells": 126, "mean_from_the_stack_with_no_layer": 0.467}, "r2SCAN": {"vacuum_step_hafnia_less_silica_eV": -0.532, "slab_gap_eV": 2.1, "highest_filled_state_shares": {"Si": 0.0, "O": 0.96, "Hf": 0.04, "Ga": 0.0, "Mo": 0.0}, "lowest_empty_state_shares": {"Si": 0.0, "O": 0.39, "Hf": 0.03, "Ga": 0.02, "Mo": 0.55}, "threshold_shift_V": -0.887, "largest_force_left_eV_per_angstrom": 0.083, "dopants": {"Ga": {"effective_coordination_number": 3.75, "oxygen_bond_angstrom": 1.829, "share_of_its_oxygens_on_Si": 0.19, "share_of_its_oxygens_on_Hf": 0.76}, "Mo": {"effective_coordination_number": 3.97, "oxygen_bond_angstrom": 1.795, "share_of_its_oxygens_on_Si": 0.25, "share_of_its_oxygens_on_Hf": 0.5}}, "Si_O_Si_bridges": 40, "oxygens_on_one_Si": 16, "O_O_bonds": 0}, "structure_from_the_learned_potentials": {"cell_angstrom": [10.5, 10.5, 29.0], "elements": "Si O O Si Si Si Si O O Si Si O Si O O O O O O Si O O Si O O O O Si O Si O Si O O O O O O Si O O O Si O Si O Si Si O Si O Si Si O O Si O O O O O O O Si O Si O O O O O O O O O Hf Hf Hf O O O Hf O Hf O Hf O Hf Hf Hf O O O Hf O O Hf Hf O O Hf Hf O O O Hf O O Hf O O Hf O O O O O Hf Hf O O Hf O O Hf O O Hf Hf O O O O O O O O O O O Hf O O O O O Ga Mo O O Ga O Ga O O Mo O O O Ga O O O O Ga Ga O", "tags": "00011000001101010111011001100101111101110100111110001101111001001010101012121222221222212211211211212121112211121121212211221222211121121121112211111111111111111111111", "positions_angstrom": [[0.76, 0.581, 5.813], [4.452, 4.374, 7.979], [8.65, 3.185, 6.702], [2.533, 2.97, 13.014], [8.661, 4.695, 10.232], [4.683, 7.5, 6.512], [5.706, 1.906, 5.905], [0.191, 9.733, 6.519], [2.17, 0.05, 5.16], [8.631, 1.666, 6.113], [5.914, 8.561, 9.703], [4.559, 7.777, 10.213], [9.533, 9.768, 7.662], [5.253, 5.242, 20.201], [4.379, 6.017, 5.899], [7.706, 4.682, 14.054], [1.183, 1.844, 6.738], [1.548, 0.013, 10.703], [8.475, 8.417, 12.347], [5.8, 4.05, 11.037], [5.341, 3.475, 5.64], [5.722, 9.858, 8.748], [5.042, 6.362, 13.226], [3.704, 10.429, 7.415], [3.813, 7.754, 7.868], [8.751, 0.855, 12.081], [9.032, 6.221, 10.67], [9.352, 4.511, 7.306], [2.787, 3.875, 6.002], [8.799, 5.822, 14.448], [4.206, 8.718, 5.522], [6.424, 5.174, 19.027], [10.213, 9.696, 9.139], [10.022, 5.291, 15.389], [4.372, 3.747, 10.328], [8.983, 3.58, 11.373], [7.197, 1.58, 5.362], [6.484, 9.273, 11.026], [3.343, 4.271, 9.145], [6.202, 7.381, 12.847], [8.646, 0.603, 7.355], [2.964, 1.905, 11.905], [1.56, 3.396, 6.949], [2.054, 3.38, 8.495], [3.281, 7.34, 9.317], [2.043, 4.343, 12.248], [9.477, 7.277, 11.835], [3.046, 0.518, 11.12], [1.959, 8.226, 9.493], [7.62, 7.162, 7.661], [9.89, 1.242, 5.12], [4.726, 0.668, 8.445], [6.917, 8.768, 12.466], [3.596, 9.822, 12.051], [8.622, 8.436, 7.658], [0.839, 9.163, 10.165], [6.918, 7.359, 9.151], [3.949, 0.973, 9.813], [8.064, 7.034, 15.273], [9.582, 4.357, 8.902], [0.354, 4.46, 6.67], [0.266, 8.154, 11.349], [4.675, 0.869, 5.185], [4.265, 4.461, 6.354], [7.01, 4.562, 10.061], [3.661, 10.243, 5.79], [2.857, 5.779, 9.515], [8.454, 5.859, 7.077], [9.687, 6.316, 13.132], [5.608, 1.663, 7.522], [5.44, 5.02, 12.324], [6.298, 7.531, 6.774], [9.787, 2.51, 16.711], [6.59, 1.577, 23.878], [4.947, 8.432, 20.246], [5.152, 1.576, 22.352], [2.966, 8.819, 13.665], [10.408, 5.071, 22.348], [6.264, 10.325, 22.066], [9.035, 5.07, 23.816], [3.739, 6.831, 21.873], [10.402, 1.575, 22.349], [1.467, 2.49, 19.493], [5.15, 8.577, 22.358], [3.737, 10.329, 21.87], [7.738, 10.324, 23.45], [8.997, 3.316, 21.865], [0.74, 8.936, 18.565], [7.74, 6.823, 23.451], [7.741, 3.32, 23.448], [6.39, 0.352, 18.974], [4.009, 3.471, 18.065], [3.779, 8.581, 23.83], [0.413, 3.375, 15.358], [1.807, 7.145, 18.457], [8.99, 6.826, 21.866], [0.342, 1.695, 18.086], [4.231, 10.126, 19.366], [1.338, 8.576, 23.877], [2.109, 2.483, 16.43], [2.488, 6.826, 23.455], [3.209, 3.214, 19.877], [6.273, 3.324, 22.057], [4.563, 1.655, 19.984], [8.831, 9.947, 15.324], [5.663, 2.112, 17.928], [1.024, 3.323, 22.057], [6.596, 5.072, 23.878], [3.529, 4.032, 16.152], [1.387, 2.365, 13.933], [4.215, 8.366, 17.882], [2.489, 3.323, 23.452], [3.558, 6.784, 12.721], [6.599, 9.908, 13.564], [1.017, 6.825, 22.064], [10.17, 8.28, 20.119], [1.015, 10.326, 22.064], [3.989, 6.844, 19.418], [2.485, 10.327, 23.454], [9.031, 8.576, 23.821], [3.867, 3.271, 13.994], [1.365, 6.429, 16.221], [3.78, 1.576, 23.827], [3.746, 3.322, 21.869], [5.935, 3.642, 14.104], [6.265, 6.826, 22.067], [1.344, 5.073, 23.878], [10.402, 8.576, 22.35], [5.157, 5.073, 22.354], [1.149, 0.077, 17.277], [2.332, 9.66, 19.457], [5.186, 5.638, 14.708], [8.987, 10.326, 21.864], [1.118, 4.728, 17.339], [9.51, 2.714, 13.927], [6.591, 8.575, 23.881], [4.127, 0.664, 17.497], [4.449, 8.172, 14.706], [1.338, 1.579, 23.879], [9.658, 0.472, 19.061], [5.042, 7.395, 16.395], [6.714, 3.646, 18.635], [3.784, 5.074, 23.823], [9.031, 1.57, 23.823], [7.054, 1.188, 16.631], [5.519, 6.097, 17.981], [1.147, 5.432, 19.026], [8.35, 2.363, 12.68], [6.385, 9.197, 16.106], [7.058, 1.855, 14.15], [8.029, 10.247, 18.763], [2.618, 10.269, 14.842], [8.89, 8.263, 16.312], [1.578, 7.329, 14.273], [8.5, 8.677, 18.03], [7.177, 0.038, 15.255], [3.384, 6.118, 16.562], [5.407, 3.193, 16.024], [1.981, 4.82, 14.93], [9.112, 6.759, 20.025], [7.705, 6.078, 19.236], [2.742, 5.192, 19.867], [6.414, 2.865, 12.01], [10.263, 5.296, 20.125], [2.067, 5.802, 13.29], [2.679, 0.671, 16.358], [0.158, 7.973, 16.711]]}, "structure_after_r2SCAN": {"cell_angstrom": [10.5, 10.5, 29.0], "elements": "Si O O Si Si Si Si O O Si Si O Si O O O O O O Si O O Si O O O O Si O Si O Si O O O O O O Si O O O Si O Si O Si Si O Si O Si Si O O Si O O O O O O O Si O Si O O O O O O O O O Hf Hf Hf O O O Hf O Hf O Hf O Hf Hf Hf O O O Hf O O Hf Hf O O Hf Hf O O O Hf O O Hf O O Hf O O O O O Hf Hf O O Hf O O Hf O O Hf Hf O O O O O O O O O O O Hf O O O O O Ga Mo O O Ga O Ga O O Mo O O O Ga O O O O Ga Ga O", "tags": "00011000001101010111011001100101111101110100111110001101111001001010101012121222221222212211211211212121112211121121212211221222211121121121112211111111111111111111111", "positions_angstrom": [[0.76, 0.581, 5.813], [4.452, 4.374, 7.979], [8.65, 3.185, 6.702], [2.621, 3.095, 13.012], [8.698, 4.763, 10.235], [4.683, 7.5, 6.512], [5.706, 1.906, 5.905], [0.191, 9.733, 6.519], [2.17, 0.05, 5.16], [8.631, 1.666, 6.113], [5.935, 8.58, 9.718], [4.584, 7.786, 10.222], [9.533, 9.768, 7.662], [5.467, 5.438, 20.218], [4.379, 6.017, 5.899], [7.79, 4.827, 14.086], [1.183, 1.844, 6.738], [1.565, 0.096, 10.688], [8.538, 8.483, 12.311], [5.844, 4.154, 11.042], [5.341, 3.475, 5.64], [5.717, 9.862, 8.749], [5.099, 6.479, 13.222], [3.704, 10.429, 7.415], [3.813, 7.754, 7.868], [8.842, 0.978, 12.111], [9.098, 6.291, 10.648], [9.352, 4.511, 7.306], [2.787, 3.875, 6.002], [8.902, 5.949, 14.478], [4.206, 8.718, 5.522], [6.608, 5.338, 19.02], [10.238, 9.714, 9.127], [10.124, 5.418, 15.416], [4.412, 3.831, 10.34], [9.042, 3.69, 11.394], [7.197, 1.58, 5.362], [6.519, 9.318, 11.02], [3.348, 4.29, 9.153], [6.25, 7.527, 12.916], [8.646, 0.603, 7.355], [2.966, 2.031, 11.861], [1.56, 3.396, 6.949], [2.054, 3.38, 8.495], [3.3, 7.362, 9.327], [2.12, 4.484, 12.284], [9.544, 7.339, 11.824], [3.054, 0.617, 11.125], [2.015, 8.296, 9.51], [7.62, 7.162, 7.661], [9.89, 1.242, 5.12], [4.726, 0.668, 8.445], [6.995, 8.876, 12.471], [3.61, 9.943, 12.077], [8.622, 8.436, 7.658], [0.881, 9.228, 10.163], [6.927, 7.376, 9.153], [3.964, 1.024, 9.803], [8.207, 7.19, 15.288], [9.582, 4.357, 8.902], [0.354, 4.46, 6.67], [0.33, 8.222, 11.349], [4.675, 0.869, 5.185], [4.265, 4.461, 6.354], [7.052, 4.644, 10.05], [3.661, 10.243, 5.79], [2.85, 5.804, 9.496], [8.454, 5.859, 7.077], [9.767, 6.398, 13.128], [5.608, 1.663, 7.522], [5.511, 5.174, 12.288], [6.298, 7.531, 6.774], [9.922, 2.628, 16.733], [6.816, 1.764, 23.898], [5.186, 8.607, 20.265], [5.378, 1.762, 22.372], [3.008, 8.961, 13.722], [10.633, 5.258, 22.368], [6.49, 10.511, 22.085], [9.261, 5.256, 23.836], [3.964, 7.018, 21.893], [10.628, 1.762, 22.369], [1.614, 2.64, 19.531], [5.375, 8.764, 22.378], [3.962, 10.516, 21.89], [7.963, 10.511, 23.47], [9.222, 3.502, 21.885], [0.96, 9.088, 18.622], [7.966, 7.01, 23.47], [7.966, 3.507, 23.468], [6.549, 0.528, 18.979], [4.135, 3.634, 18.095], [4.005, 8.768, 23.85], [0.521, 3.505, 15.374], [1.986, 7.292, 18.482], [9.216, 7.012, 21.886], [0.471, 1.847, 18.127], [4.428, 10.295, 19.412], [1.564, 8.763, 23.897], [2.233, 2.639, 16.457], [2.713, 7.012, 23.475], [3.356, 3.369, 19.92], [6.499, 3.51, 22.077], [4.726, 1.833, 20.001], [8.957, 10.079, 15.398], [5.798, 2.272, 17.928], [1.25, 3.51, 22.077], [6.822, 5.258, 23.898], [3.65, 4.195, 16.188], [1.501, 2.489, 13.962], [4.381, 8.513, 17.924], [2.715, 3.51, 23.471], [3.614, 6.922, 12.754], [6.759, 10.055, 13.542], [1.242, 7.012, 22.084], [10.329, 8.466, 20.127], [1.24, 10.513, 22.084], [4.186, 7.022, 19.477], [2.711, 10.513, 23.474], [9.257, 8.762, 23.841], [3.972, 3.383, 13.954], [1.487, 6.576, 16.277], [4.006, 1.763, 23.846], [3.971, 3.509, 21.889], [6.02, 3.777, 14.106], [6.491, 7.013, 22.087], [1.569, 5.26, 23.897], [10.627, 8.763, 22.37], [5.382, 5.26, 22.374], [1.326, 0.231, 17.365], [2.551, 9.744, 19.538], [5.246, 5.756, 14.696], [9.212, 10.513, 21.883], [1.245, 4.879, 17.378], [9.627, 2.875, 13.93], [6.817, 8.761, 23.9], [4.258, 0.832, 17.537], [4.476, 8.334, 14.776], [1.564, 1.766, 23.899], [9.798, 0.592, 19.065], [5.176, 7.554, 16.423], [6.858, 3.805, 18.618], [4.01, 5.261, 23.842], [9.256, 1.757, 23.843], [7.137, 1.333, 16.6], [5.694, 6.253, 17.983], [1.338, 5.584, 19.064], [8.442, 2.484, 12.718], [6.483, 9.328, 16.085], [7.17, 1.998, 14.149], [8.171, 10.35, 18.828], [2.686, 10.419, 14.891], [9.02, 8.395, 16.379], [1.639, 7.464, 14.323], [8.494, 8.76, 18.073], [7.301, 0.162, 15.262], [3.512, 6.271, 16.585], [5.497, 3.327, 16.019], [2.088, 4.958, 14.971], [9.286, 6.931, 20.044], [7.927, 6.185, 19.222], [2.932, 5.353, 19.91], [6.472, 2.994, 12.028], [10.46, 5.481, 20.171], [2.137, 5.933, 13.34], [2.814, 0.839, 16.4], [0.284, 8.126, 16.795]]}, "run_times": ["melt and quench of 2 cells with the learned potential PET-MAD, 64 runs (167 atoms): 2,276 to 6,122 s each on 4 vCPUs (AMD EPYC, Intel Xeon).", "r²SCAN relaxation, 128 runs (167 atoms): 87 to 890 s each on 16 vCPUs (AMD EPYC, Intel Xeon).", "HSE06 single point, 4 runs (167 atoms): 673 to 1,024 s each on 16 vCPUs (AMD EPYC, Intel Xeon)."]}